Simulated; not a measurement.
{"formula": "C20H32Cl2CuN4O12", "space_group": "P-1", "property": "effective masses", "method": {"name": "r²SCAN+rVV10 without spin–orbit coupling or phonons, as the bare bands' conductivity masses, averaged over each edge's carriers at 300 K", "program": "The DFT code and BoltzTraP2 26.3.1"}, "notes": ["A carrier's mass is the harmonic mean over directions.", "The distance to the next band is the least at one k-point, among the states within 0.1 eV of the edge.", "A density-of-states mass is that of one band with both spins which would hold as many carriers.", "The moments are held in their order, which a real crystal may have lost at 300 K. Another order, even of nearly the same energy, can halve or double a heavy mass.", "Values are capped at 50 mₑ. A heavier mass is only rough, and the interpolation's noise can make it far too light.", "Coordinates of k are in the reciprocal axes of the conventional cell.", "The remaining notes are on the crystal's structure and ground state.", "r²SCAN binds monovalent Cu in oxides too weakly against divalent Cu and the metal, by about 0.1 eV for each Cu atom in our test against measurement. So it makes Cu₂O unstable against CuO and Cu, though the real one is stable.", "Without a U, the gap in r²SCAN+rVV10 of a compound with moments on an open d shell can be several times too narrow.", "r²SCAN+rVV10 can choose the wrong magnetic order, or give one to a crystal that really has none."], "caution": "Some of these results are doubtful; see the notes after them.", "values": {"electron_mass_mₑ": "over 50", "electron_masses_by_direction_mₑ": {"at 20° from [111]": "over 50", "at 14° from [1−10]": "over 50", "at 18° from [11−1]": "over 50"}, "electron_density_of_states_mass_mₑ": 12, "effective_density_of_conduction_states_at_300_K_per_cm3": 1e+21, "conduction_bottom_at": "zone-boundary point k = (0, 0.5, 0.5)", "distance_to_the_next_conduction_band_of_its_spin_eV": 0.36, "distance_to_the_conduction_bottom_of_the_other_spin_eV": 0.36, "hole_mass_mₑ": 22, "hole_masses_by_direction_mₑ": {"at 7° from [011]": 8.6, "at 13° from the normal to the bc plane": "over 50", "at 11° from [01−1]": "over 50"}, "hole_density_of_states_mass_mₑ": 7.5, "effective_density_of_valence_states_at_300_K_per_cm3": 5.2e+20, "valence_top_at": "zone-boundary point k = (0, 0.5, 0)", "distance_to_the_next_valence_band_of_its_spin_eV": 0.08, "distance_to_the_valence_top_of_the_other_spin_eV": 0.12}, "structure": {"cell": {"a": 6.408, "b": 10.19, "c": 10.279, "alpha": 85.59, "beta": 73.76, "gamma": 89.69}, "sites": [["N", "2i", 0.1908, 0.7015, 0.5915], ["N", "2i", 0.3619, 0.0842, 0.3174], ["H", "2i", 0.1029, 0.6023, 0.7832], ["H", "2i", 0.1103, 0.7873, 0.1578], ["H", "2i", 0.1298, 0.8374, 0.7955], ["H", "2i", 0.1525, 0.7709, 0.9378], ["H", "2i", 0.1624, 0.3838, 0.6975], ["H", "2i", 0.181, 0.912, 0.2132], ["H", "2i", 0.2128, 0.2068, 0.619], ["H", "2i", 0.2278, 0.4045, 0.9475], ["H", "2i", 0.2874, 0.1788, 0.94], ["H", "2i", 0.2754, -0.0036, 0.5132], ["H", "2i", 0.286, 0.7882, 0.3956], ["H", "2i", 0.3481, 0.5758, 0.291], ["H", "2i", 0.3932, 0.0487, 0.8785], ["H", "2i", 0.3783, 0.4018, 0.2126], ["H", "2i", 0.4327, 0.1803, 0.1266], ["H", "2i", 0.4654, 0.363, 0.9274], ["Cu", "1a", 0, 0, 0], ["C", "2i", 0.158, 0.5896, 0.6755], ["C", "2i", 0.192, 0.4682, 0.6239], ["C", "2i", 0.2603, 0.4562, 0.4835], ["C", "2i", 0.2654, 0.2099, 0.5092], ["C", "2i", 0.2599, 0.694, 0.4549], ["C", "2i", 0.2945, 0.3281, 0.4262], ["C", "2i", 0.294, 0.5743, 0.4006], ["C", "2i", 0.2986, 0.0905, 0.4538], ["C", "2i", 0.3554, 0.3168, 0.2854], ["C", "2i", 0.3872, 0.1956, 0.2336], ["O", "2i", 0.0583, 0.8725, 0.1894], ["O", "2i", 0.133, 0.8547, 0.8894], ["O", "2i", 0.1559, 0.8168, 0.639], ["O", "2i", 0.2888, 0.0819, 0.9591], ["O", "2i", 0.3318, 0.3398, 0.9055], ["O", "2i", 0.3989, 0.9692, 0.2667], ["Cl", "2i", 0.2101, 0.6046, 0.0534]], "relaxed_in": "r²SCAN+rVV10", "starting_structure": "a measured one from the Crystallography Open Database"}, "ground_state": {"method": "r²SCAN+rVV10", "program": "dft", "energy_above_hull_meV_per_atom": 261, "magnetic_order": "ferromagnetic", "kind_of_order_is_decided_in_this_method": false}, "notes_on_the_results": {"notes": ["The conduction band comes within 0.02 eV of its bottom at the zone-boundary point k = (0, 0.5, 0) too.", "Electrons, whose edge lies at the zone-boundary point k = (0, 0.5, 0.5): 360 mₑ at 20° from [111], 390 at 14° from [1−10] and 580 at 18° from [11−1], with a harmonic mean of 420. Their band comes within 0.02 eV of that edge at the zone-boundary point k = (0, 0.5, 0), where the gap counts as direct. Their density-of-states mass, that of one band with both spins which would hold as many carriers as all their valleys do, is 12.0 mₑ. At the edge's own wavevector, the next band of its spin lies 0.54 eV higher. Among the states within 0.1 eV of the edge, that vertical distance falls to about 0.36 eV. The other spin's edge lies about 0.36 eV higher.", "Holes, whose edge lies at the zone-boundary point k = (0, 0.5, 0): 8.60 mₑ at 7° from [011], 58 at 13° from the normal to the bc plane and 810 at 11° from [01−1], with a harmonic mean of 22.3. Their density-of-states mass, that of one band with both spins which would hold as many carriers as all their valleys do, is 7.52 mₑ. At the edge's own wavevector, the next band of its spin lies 0.19 eV lower. Among the states within 0.1 eV of the edge, that vertical distance falls to about 0.08 eV. The other spin's edge lies about 0.12 eV lower.", "HSE06 puts the conduction bottom at zone-boundary point k = (0, 0, 0.5), so the electrons' masses may differ from these.", "HSE06 puts the valence top at zone-boundary point k = (0, 0, 0.5), so the holes' masses may differ from these.", "The gap of these bands, 1.51 eV, is well under HSE06's, 2.66, but HSE06 can overstate the gaps of such compounds, so either may be the nearer.", "The remaining notes are on the crystal's structure and ground state.", "Its volume ends 6% smaller than in the measured structure from which it began. The calculation leaves out thermal and zero-point expansion.", "The magnetic order is undecided, since the lowest states are too close to rank with confidence."], "on_the_method": {"known_error": "We have no test on magnets or on crystals of molecules or on bands as narrow as its electrons' and holes', whose masses depend strongly on the functional, and whose real carriers often hop as small polarons."}}, "run_times": {"this_property": ["r²SCAN+rVV10 single point with band energies, 4 runs (71 atoms, 80 k-points, spin-polarised): from 88 s (bands at 46 k-points) to 7.4 min (bands at 320 k-points) on 16 vCPUs (Intel Xeon), summing to 15 min.", "BoltzTraP2, band interpolation and Boltzmann transport (71 atoms, 6 bands, 257 irreducible k-points): 2 s on 4 vCPUs (AMD EPYC).", "Together these used 4.0 vCPU-hours."]}}